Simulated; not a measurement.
{"formula": "NiPt6Ge", "space_group": "Fmmm", "property": "Bader charges", "method": {"name": "r²SCAN, with Bader's analysis of the density", "program": "our DFT code", "known_error": "In our tests on over 100 crystals, our DFT code's and VASP's mean charges of an element differed by 0.01 e in the median, and by about 0.3 e at most, in perchlorates, where our DFT code's match a calculation with all the electrons."}, "notes": ["Sites are numbered by element in the order of the structure's list, and are given only where an element's atoms differ by 0.05 e or more.", "A Bader charge is not an oxidation state: in a salt it's usually smaller, and in an alloy it also counts how the atoms share the space.", "Our own script averages the atoms' charges, and gives any maximum of the density on a bond between two like atoms of a non-metal or metalloid to those atoms.", "Electrons between the atoms, as in an electride, count as an atom's unless the density has a maximum there.", "The values leave out spin–orbit coupling.", "The remaining notes are on the crystal's structure and ground state.", "r²SCAN can give a metal moments that are too large, or that the real one lacks, and can choose the wrong order."], "values": {"mean_charges_e": {"Ni": 0.44, "Pt": -0.21, "Ge": 0.82}, "charges_of_unlike_sites_e": {"Pt1": -0.06, "Pt2": -0.28}, "mean_basin_volumes_Å3": {"Ni": 9.7, "Pt": 16.2, "Ge": 11.0}}, "structure": {"cell": {"a": 5.457, "b": 6.671, "c": 12.958}, "sites": [["Ni", "4a", 0, 0, 0], ["Pt", "8i", 0, 0, 0.2469], ["Pt", "16j", 0.25, 0.25, 0.113], ["Ge", "4b", 0, 0, 0.5]], "relaxed_in": "r²SCAN", "starting_structure": "a calculated one from the Alexandria database"}, "ground_state": {"method": "r²SCAN", "program": "our DFT code", "energy_above_hull_meV_per_atom": 77, "magnetic_order": "ferromagnetic"}, "run_times": {"this_property": ["Our DFT code, r²SCAN single point with Bader charges (8 atoms, 768 k-points, spin-polarised): 48 s on 16 vCPUs (AMD EPYC)."]}}